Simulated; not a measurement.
{"title": "On fluorinated rutile SnO₂(110), with 9.3 F per nm², one Sn atom takes 4 Br in exchange for the surface's halide", "sort": "ligand exchange", "process": "A model of a step in thermal atomic layer etching. Materials and reagents are varied systematically, so this pair needn't be a known or workable etch.", "surface": "fluorinated rutile SnO₂(110), with 9.3 F per nm². The reacting atom is one of the top Sn atoms, chosen for its bonds to F. It starts with 5 O and 1 F as neighbours, of which 1 F is terminal.", "notation": "Each energy is that of its equation's right side less the left, so it's negative where energy is released. What isn't in square brackets is a gas.", "series": [{"series": "On fluorides and fluorinated surfaces, a metal atom takes 4 Br in exchange for the surface's halide", "what_changes": "the surface", "here": "fluorinated rutile SnO₂(110), with 9.3 F per nm²"}, {"series": "On fluorinated rutile SnO₂(110), with 9.3 F per nm², one Sn atom takes 4 of an anionic ligand in exchange for the surface's halide", "what_changes": "the ligand", "here": "Br"}, {"series": "On fluorinated rutile SnO₂(110), with 9.3 F per nm², one Sn atom takes one Br after another", "what_changes": "their number", "here": 4}, {"series": "On fluorides and fluorinated surfaces, a metal atom takes as many Br as its valence", "what_changes": "the surface", "here": "fluorinated rutile SnO₂(110), with 9.3 F per nm²"}], "method": {"slab": "The slab was cut from the bulk crystal, with 4 trilayers, of which the lowest 2 are held. Some of the top layer's O were each exchanged for two F, at places that were sought with the learned potential PET-MAD and ranked in r²SCAN+rVV10. Its back has the same ending, which is held too. For this record DFT relaxed all but the 78 held atoms of the slab's 156 (Sn₄₈O₈₄F₂₄), in a periodic cell of 11.71 by 11.71 Å at 70° (1.29 nm²) that is 35 Å high.", "dft": "Plane-wave PAW DFT in our DFT code, with a cutoff of 570 eV (around which the plane waves fade out), the Γ point alone, Gaussian smearing of 0.02 eV and a dipole correction. Each gas is one molecule in a box, at the same cutoff. Structures were converged on r²SCAN+rVV10's own forces, to 0.03 eV/Å unless a doubt says otherwise, by our optimiser, in which a learned potential only chooses the next point. Each energy is then a single point with a search for lower electronic states, magnetic ones included. The values in HSE06-D3(BJ), rev-vdW-DF2, RPBE and ωB97M-V are such single points on r²SCAN+rVV10's structures, and not those methods' own minima or saddles. RPBE has no dispersion term, so can put a state that dispersion binds, as it does a large adsorbed molecule, far too high.", "search": "Each changed surface was searched with the potential PET-MAD-S 1.6, learned from r²SCAN without spin, with D3(BJ) added, in 768 relaxations from random starts, short hot dynamics, ligands placed anew and hops of anions. Only forms in which every ligand is whole and bonded to the reacting atom, and no other metal atom has moved by over 1.6 Å, were counted. Those counts include a deeper search, from new starts and with more moves of anions, for the surface without its Sn atom and 4 F. The vacancy was also searched without the limit on moves, which gained 0.1 eV at most. Molecules' shapes and spins were searched with the learned potential OrbMol-v2. DFT relaxed the lowest one or few of each, and its own lowest is given. A lower form may exist."}, "known_errors": ["This sort missed our check against the temperatures at which chlorosilanes and TiCl₄ begin to etch fluoride powders, which tests only an order. Over 17 cases, the energy of an atom's whole removal from one flat face in r²SCAN+rVV10 put 28 of 38 like pairs (74%) in the measured order, where the mark was 75% and chance gives 50%. Those cases rest on seven slabs, and no other ligand or sort of surface was tested.", "A search with twice the effort and another seed led DFT to a form of one of the changed surfaces over 0.1 eV lower in 11 of 46 repeated cases (by up to 1.33 eV). Those repeats were made without any deeper search. On halides, slabs with 1.5 to 2.1 times the atoms changed 12 cases' energies by 0.076 eV on average (2.1% of their mean size), and by at most 0.22. VASP, on the same structures and where it found the same total moments, changed 26 cases' energies by 0.035 eV on average (1.3% of their mean size), and by at most 0.18. A finer k-mesh changed 24 cases' energies by 0.007 eV on average (0.2% of their mean size), and by at most 0.08.", "With two or more ligands on the atom, one search alone can miss a far lower form. ", "Molecules and crystals passed our check of the changes between like cases, against measured or tabulated enthalpies, which include the vibrations that these energies lack. r²SCAN+rVV10's mean errors, with their shares of the enthalpies' mean size, were 0.17 eV (5%) for 19 sublimations of halides, 0.10 eV (9%) for 13 gaseous dimers and adducts, 0.31 eV (33%) for 9 gas reactions that each exchange two to four F for Cl (half of it from InF₃ alone) and 0.33 eV (35%) for 4 reactions that form gaseous acetylacetonates. In the first two groups its values mostly lie above the enthalpies. On r²SCAN+rVV10's structures the four shares were 4, 8, 50 and 52% in HSE06-D3(BJ); 11, 10, 39 and 46% in rev-vdW-DF2; 43, 42, 41 and 53% in RPBE; 4, 5, 35 and 24% in ωB97M-V.", "Energies are electronic ones, extrapolated to no smearing, with no zero-point, thermal or entropy terms and no spin–orbit coupling. They hold for this slab and coverage, and the slab's size wasn't varied for this case.", "These are differences between minima. No barrier was calculated, nor any decomposition of the ligands, and each gas is the one written molecule, though some would condense or form larger ones."], "doubts": ["Binding on this face changes with the number of layers. On the bare slab, split water is bound about 0.1 eV (6%) more weakly than with five or six."], "values": [{"quantity": "energy for the atom to leave as its plain halide", "definition": "[the starting surface] → [the surface without its Sn atom and 4 F] + SnF₄", "eV": {"r²SCAN+rVV10": 5.96, "HSE06-D3(BJ)": 5.73, "rev-vdW-DF2": 4.69, "RPBE": 2.67, "ωB97M-V": 5.98}, "agreement": "The 4 methods with dispersion agree on the sign, and span 1.29 eV, or 22% of r²SCAN+rVV10's value. RPBE, without dispersion, has the same sign as r²SCAN+rVV10."}, {"quantity": "energy of the whole removal from this site", "definition": "[the starting surface] + 4 HBr → [the surface without its Sn atom and 4 F] + SnBr₄ + 4 HF", "eV": {"r²SCAN+rVV10": 3.8, "HSE06-D3(BJ)": 3.11, "rev-vdW-DF2": 2.51, "RPBE": 0.61, "ωB97M-V": 3.74}, "agreement": "The 4 methods with dispersion agree on the sign, and span 1.29 eV, or 34% of r²SCAN+rVV10's value. RPBE, without dispersion, has the same sign as r²SCAN+rVV10."}, {"quantity": "energy of the whole removal from this site by that reagent", "definition": "[the starting surface] + 4 SiBr₄ → [the surface without its Sn atom and 4 F] + SnBr₄ + 4 SiFBr₃", "eV": {"r²SCAN+rVV10": 1.6, "HSE06-D3(BJ)": 1.5, "rev-vdW-DF2": 0.59, "RPBE": -1.22, "ωB97M-V": 1.6}, "agreement": "The 4 methods with dispersion agree on the sign, and span 1.01 eV, or 63% of r²SCAN+rVV10's value. RPBE, without dispersion, has the opposite sign to r²SCAN+rVV10."}], "notes": ["In 144 relaxations, from the site as it was prepared, the potential found no minimum for the Sn atom with 3 Br on it, or for a state on the way to it. Most often a ligand broke up or bonded to another atom than a metal's. So the values that need it aren't given.", "In 144 relaxations, from the site as it was prepared, the potential found no minimum for the Sn atom with 4 Br on it, or for a state on the way to it. Most often a ligand broke up or bonded to another atom than a metal's. So the values that need it aren't given."], "states": {"about": "All of these are r²SCAN+rVV10's, unless a key names another method. An atom's number is its place in the cell, and a bonded neighbour is any atom within about 1.3 times the sum of the covalent radii. A slab's gap and edges are those of the whole thin slab at its k-points, surface states and underside included, so they aren't the material's own. Where a molecule has no bound empty level, its LUMO is a state of its box. The dipole is the whole cell's, and is positive where its positive end is on top. Numbers differ from state to state. Positions are those of the reacting atom, its ligands and their bonded neighbours, or of the atoms around a vacancy, with the vacuum along +z.", "each": [{"state": "the starting surface", "formula": "Sn₄₈O₈₄F₂₄", "bonded_neighbours_Å": {"Sn139": "F151 1.90, O109 2.09, O123 2.09, O131 2.09, O127 2.09, O121 2.09"}, "bonds_that_tie_it_to_the_surface_Å": {"Sn139": [2.09, 2.09, 2.09, 2.09, 2.09]}, "bader_charges_e": {"Sn139": 2.65}, "gap_eV": {"r²SCAN+rVV10": 2.17, "HSE06-D3(BJ)": 3.29}, "band_edges_from_the_vacuum_eV": {"r²SCAN+rVV10": {"highest_filled": -9.93, "lowest_empty": -7.76}, "HSE06-D3(BJ)": {"highest_filled": -10.93, "lowest_empty": -7.64}}, "dipole_e_Å": -0.01, "positions_Å": "O109 7.16 0.92 16.07; O121 9.24 0.74 18.04; O123 6.62 -1.09 18.04; O127 5.08 1.10 18.04; O131 7.70 2.94 18.04; Sn139 7.16 0.92 18.15; F151 7.16 0.92 20.05"}, {"state": "HBr", "formula": "HBr", "bonded_neighbours_Å": {"H1": "Br2 1.42"}, "bader_charges_e": {"H1": 0.13, "Br2": -0.13}}, {"state": "HF", "formula": "HF", "bonded_neighbours_Å": {"H1": "F2 0.92"}, "bader_charges_e": {"H1": 0.72, "F2": -0.72}}, {"state": "the surface without its Sn atom and 4 F", "formula": "Sn₄₇O₈₄F₂₀", "other_starts_relaxed_by_dft_lie_higher_by_eV": [0.21, 0.46], "bonded_neighbours_Å": {"O109": "Sn85 1.97, Sn90 1.98", "O121": "Sn135 1.94, Sn143 1.95", "O131": "Sn136 1.94, Sn143 1.95", "O123": "Sn139 1.95, Sn133 1.95", "O127": "Sn139 1.95, Sn134 1.95", "Sn139": "O123 1.95, O127 1.95, O110 2.01, O126 2.16, O129 2.16", "Sn143": "O131 1.95, O121 1.95, O111 2.01, O122 2.11, O132 2.11", "Sn133": "O123 1.95, O128 2.04, O117 2.05, O115 2.06, F144 2.09, F149 2.15"}, "gap_eV": {"r²SCAN+rVV10": 1.68, "HSE06-D3(BJ)": 2.74}, "dipole_e_Å": 1.01, "positions_Å": "O109 7.17 0.92 16.01; O121 9.44 0.78 18.42; O123 6.51 -1.29 18.44; O127 4.86 1.07 18.44; O131 7.81 3.11 18.42; Sn133 7.75 -2.73 18.02; Sn139 4.66 -0.83 18.03; Sn143 9.67 2.67 18.02"}, {"state": "SnBr₄", "formula": "SnBr₄", "bonded_neighbours_Å": {"Sn1": "Br5 2.45, Br4 2.45, Br3 2.45, Br2 2.45"}, "bader_charges_e": {"Sn1": 1.76, "Br2": -0.44, "Br3": -0.44, "Br4": -0.44, "Br5": -0.44}, "homo_lumo_gap_eV": {"r²SCAN+rVV10": 3.82, "HSE06-D3(BJ)": 4.65}, "positions_Å": "Sn1 7.73 7.30 7.61; Br2 6.03 6.30 6.16; Br3 7.34 9.72 7.78; Br4 7.61 6.29 9.84; Br5 9.95 6.91 6.66"}, {"state": "SnF₄", "formula": "SnF₄", "bonded_neighbours_Å": {"Sn1": "F5 1.88, F4 1.88, F2 1.88, F3 1.88"}, "bader_charges_e": {"Sn1": 2.72, "F5": -0.68}}, {"state": "SiBr₄", "formula": "SiBr₄", "bonded_neighbours_Å": {"Si1": "Br4 2.19, Br3 2.19, Br5 2.19, Br2 2.19"}, "bader_charges_e": {"Si1": 2.72, "Br5": -0.68}}, {"state": "SiFBr₃", "formula": "SiBr₃F", "bonded_neighbours_Å": {"Si1": "F2 1.58, Br3 2.18, Br4 2.18, Br5 2.18"}, "bader_charges_e": {"Si1": 2.94, "F2": -0.86, "Br5": -0.69}}]}, "run_times": ["r²SCAN+rVV10 relaxation in our DFT code, with the learned potential PET-MAD choosing the steps, 6 runs (151 to 156 atoms): 72 to 251 s each on 16 vCPUs (AMD EPYC, Intel Xeon).", "r²SCAN+rVV10 single point in our DFT code, with a search for lower electronic states, 6 runs (151 to 156 atoms): 98 to 173 s each on 16 vCPUs (AMD EPYC).", "search for low forms with the learned potential PET-MAD and D3(BJ), 6 runs (151 to 156 atoms): 434 to 5,797 s each on 16 vCPUs (AMD EPYC, Intel Xeon).", "search for low forms with the learned potential PET-MAD and D3(BJ) (156 atoms): 2,001 s on 32 vCPUs (Intel Xeon).", "rev-vdW-DF2 single point in our DFT code, with a search for lower electronic states, 3 runs (151 to 156 atoms): 67 to 197 s each on 16 vCPUs (AMD EPYC, Intel Xeon).", "RPBE single point in our DFT code, with a search for lower electronic states, 3 runs (151 to 156 atoms): 55 to 121 s each on 16 vCPUs (AMD EPYC, Intel Xeon).", "HSE06-D3(BJ) single point in our DFT code, with a search for lower electronic states (156 atoms): 15 s on one H200.", "ωB97M-V single point in our DFT code, with a search for lower electronic states (156 atoms): 35 s on one H200.", "search for a molecule's low forms with the learned potential OrbMol-v2, 6 runs (2 to 5 atoms): 9 to 16 s each on 8 vCPUs (AMD EPYC, Intel Xeon).", "r²SCAN+rVV10 relaxation of a molecule in our DFT code, with the learned potential OrbMol-v2 choosing the steps, 6 runs (2 to 5 atoms): 12 to 49 s each on 16 vCPUs (AMD EPYC, Intel Xeon).", "r²SCAN+rVV10 single point of a molecule in our DFT code, with a search for lower electronic states, 6 runs (2 to 5 atoms): 32 to 135 s each on 8 vCPUs (AMD EPYC, Intel Xeon).", "rev-vdW-DF2 single point of a molecule in our DFT code, with a search for lower electronic states, 6 runs (2 to 5 atoms): 18 to 81 s each on 8 vCPUs (AMD EPYC, Intel Xeon).", "RPBE single point of a molecule in our DFT code, with a search for lower electronic states, 6 runs (2 to 5 atoms): 9 to 37 s each on 8 vCPUs (AMD EPYC, Intel Xeon).", "HSE06-D3(BJ) single point of a molecule in our DFT code, with a search for lower electronic states, 2 runs (2 atoms): 19 to 21 s each on 8 vCPUs (AMD EPYC).", "ωB97M-V single point of a molecule in our DFT code, with a search for lower electronic states, 2 runs (2 atoms): 59 to 66 s each on 8 vCPUs (AMD EPYC).", "HSE06-D3(BJ) single point in our DFT code, with a search for lower electronic states, 2 runs (151 atoms): 732 to 964 s each on 16 vCPUs (AMD EPYC, Intel Xeon).", "ωB97M-V single point in our DFT code, with a search for lower electronic states, 2 runs (151 atoms): 1,204 to 1,850 s each on 16 vCPUs (AMD EPYC, Intel Xeon).", "HSE06-D3(BJ) single point of a molecule in our DFT code, with a search for lower electronic states (5 atoms): 28 s on 16 vCPUs (Intel Xeon 6975P-C).", "ωB97M-V single point of a molecule in our DFT code, with a search for lower electronic states (5 atoms): 186 s on 16 vCPUs (Intel Xeon).", "HSE06-D3(BJ) single point of a molecule in our DFT code, with a search for lower electronic states, 3 runs (5 atoms): 10 to 11 s each on one H200.", "ωB97M-V single point of a molecule in our DFT code, with a search for lower electronic states, 2 runs (5 atoms): 13 to 17 s each on one H200.", "ωB97M-V single point of a molecule in our DFT code, with a search for lower electronic states (5 atoms): 17 s on one H100."]}